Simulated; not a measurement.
{"formula": "Sc12C5O", "space_group": "C2/m", "property": "relaxed structure and formation energy", "method": {"name": "r²SCAN", "program": "dft", "known_error": "On alloys and other crystals with few anions or none in our tests, it missed measured formation enthalpies by 0.05 eV per atom and volumes by 1.5% on average. Its competing phases and elements may have used any of our builds. Put on one zero, their energies agreed within 0.13 meV per atom in nine of ten, but about one magnetic run in fifty ended in another state."}, "notes": ["A learned potential took the relaxation's first steps, and DFT finished it. No distortion of lower symmetry was looked for, except any that an order of spins or orbitals brings, so the crystal may be unstable against one.", "The hull is built from a list of measured and predicted phases of these elements, in the same method. Most of those were relaxed by a learned potential and then loosely by DFT, which in a few left the potential's cell as it was.", "In our tests the cohesive energies of 22 transition metals missed by 0.4 eV per atom on average, and a compound carries its elements' errors in proportion.", "The states at the Fermi level are averaged over about 0.1 eV.", "A label such as Sc1 counts that element's sites, in the structure's order.", "The formation energy is relative to hcp Sc (ferromagnetic in r²SCAN, unlike the real metal; the moments lower that metal by about 40 meV per Sc atom), graphite and O₂ molecules.", "Our list of phases has no other structure of this formula, so none was compared."], "caution": "Some of these results are doubtful; see the notes after them.", "structure": {"cell": {"a": 5.727, "b": 9.92, "c": 11.161, "beta": 99.84}, "sites": [["Sc", "4i", 0.1275, 0, 0.3867], ["Sc", "4i", 0.2968, 0, 0.8879], ["Sc", "8j", 0.1297, 0.3326, 0.3867], ["Sc", "8j", 0.2044, 0.1663, 0.112], ["C", "2a", 0, 0, 0], ["C", "4g", 0, 0.3332, 0], ["C", "4h", 0, 0.1667, 0.5], ["O", "2d", 0, 0.5, 0.5]], "relaxed_in": "r²SCAN", "before_relaxation": {"source": "a calculated one from the Alexandria database", "space_group": "C2/m", "cell": {"a": 5.73, "b": 9.928, "c": 11.198, "beta": 99.67}, "sites": [["Sc", "4i", 0.1278, 0, 0.3871], ["Sc", "4i", 0.2971, 0, 0.8881], ["Sc", "8j", 0.1304, 0.3325, 0.387], ["Sc", "8j", 0.2037, 0.1664, 0.1118], ["C", "2a", 0, 0, 0], ["C", "4g", 0, 0.3332, 0], ["C", "4h", 0, 0.1667, 0.5], ["O", "2d", 0, 0.5, 0.5]]}}, "values": {"formation_energy_eV_per_atom": -0.849, "energy_above_hull_meV_per_atom": 14, "cohesive_energy_eV_per_atom": 5.81, "band_gap_eV": 0.0, "states_at_fermi_level_per_eV_per_atom": 0.46, "unenhanced_sommerfeld_coefficient_mJ_per_K2_per_mol_of_atoms": 1.08, "density_g_per_cm3": 3.27, "volume_Å3_per_atom": 17.35, "magnetic_order": "ferrimagnetic", "kind_of_order_is_decided_in_this_method": false, "net_moment_μB_per_formula_unit": 1.11, "dimensions_of_bonding": 3, "is_polar": false, "nearest_neighbours_Å": {"Sc–C": 2.27, "Sc–O": 2.29}, "neighbours": {"Sc1 and Sc3": "2 C at 2.28 Å, 1 O at 2.29 Å and 12 Sc at 3.13 to 3.57 Å", "Sc2 and Sc4": "3 C at 2.27 to 2.28 Å and 12 Sc at 3.11 to 3.57 Å", "C1, C2 and C3": "6 Sc at 2.27 to 2.28 Å [CSc₆ octahedron, angles 86 to 94°]", "O": "6 Sc at 2.29 Å [OSc₆ octahedron, angles 87 to 93°]"}, "lowest_mixture_of_other_formulas": [{"formula": "Sc2C", "space_group": "R-3m", "share_of_atoms": 0.667, "formation_energy_eV_per_atom": -0.579, "structure_is_by_analogy": true}, {"formula": "Sc2CO", "space_group": "I4_1/amd", "share_of_atoms": 0.222, "formation_energy_eV_per_atom": -2.146, "structure_is_from": "our own calculations"}, {"formula": "Sc", "share_of_atoms": 0.111}], "energy_above_that_mixture_meV_per_atom": 14}, "notes_on_the_results": {"notes": ["Through their 2 C and 1 O, Sc1 and Sc3 each share edges with 3 Sc, and corners with 9 Sc (Sc–C/O–Sc 93 to 180°). Through their 3 C, Sc2 and Sc4 each share edges with 3 Sc, and corners with 9 Sc (Sc–C–Sc 93 to 180°).", "The relaxed crystal is itself among the listed phases, one from Alexandria.", "The magnetic order is undecided, since the lowest states are too close to rank with confidence. DFT often gives a metal weak moments that the real one lacks, so this one's may not be real."]}, "run_times": {"relaxation_and_ground_state": ["The learned potential PET-MAD, first guess at the structure, which DFT may not use (18 atoms): 12 s on 4 vCPUs (Intel Xeon).", "r²SCAN single point (18 atoms, 32 k-points, spin-polarised): 30 s on 4 vCPUs (AMD EPYC).", "r²SCAN single point, 29 runs: from 9 s (18 atoms, 144 k-points, light settings) to 4.2 min (72 atoms, 36 k-points, spin-polarised, light settings) on 16 vCPUs (AMD EPYC), summing to 31 min.", "r²SCAN relaxation (18 atoms, 147 k-points, spin-polarised, 5 steps): 34 s on 16 vCPUs (AMD EPYC).", "r²SCAN single point with band energies (18 atoms, 320 k-points, bands at 223 k-points, spin-polarised): 90 s on 16 vCPUs (AMD EPYC).", "Together these used 8.7 vCPU-hours."]}}